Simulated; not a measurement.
{"formula": "Mg2MnSbO6", "space_group": "P1", "property": "electric field gradients and quadrupole couplings", "method": {"name": "r²SCAN+U (U = 1.7 eV on Mn)", "program": "dft", "known_error": "In our tests on 74 crystals, none a known magnet or with a U, 83 quadrupole couplings lay typically 10% from the measured ones, but small ones can be far off, and in four salts with nearly degenerate d orbitals Fe's Mössbauer splittings were mostly 1.6 to 3 times too large."}, "notes": ["The gradients are for atoms at rest. Vzz is the tensor's principal value of largest size. A coupling is the size of eQVzz/h, for the isotope's tabulated quadrupole moment Q (Stone, IAEA, INDC(NDS)-0833, 2021). A site's number counts its element's sites in the structure's order.", "Spin–orbit coupling is left out, which can move the gradients at and beside Sb. In our tests it moved some heavy elements' by next to nothing, and Bi's in Bi₂Se₃ by over half.", "The gradients are those of the magnetic state, whose order, uneven filling of the orbitals or slight distortion can give a site a gradient or an asymmetry that the structure's symmetry forbids. Where it makes a site's atoms differ, the largest is given. An NQR line leaves out the hyperfine field of that order, which would split it.", "The remaining notes are on the crystal's structure and ground state.", "In our tests on oxides, the gap in r²SCAN with a U missed measured ones by 0.5 eV on average, and was about as often too wide as too narrow.", "r²SCAN+U can choose the wrong magnetic order, or give one to a crystal that really has none."], "caution": "The crystal's structure or ground state is in some doubt; see the notes after the results.", "values": {"sites": {"Mg1": {"Vzz_1e21_V_per_m2": 1.42, "asymmetry": 0.43, "isotope": "25Mg", "quadrupole_coupling_size_MHz": 6.84, "highest_NQR_line_MHz": 1.99}, "Mg2": {"Vzz_1e21_V_per_m2": 1.21, "asymmetry": 0.08, "isotope": "25Mg", "quadrupole_coupling_size_MHz": 5.84, "highest_NQR_line_MHz": 1.75}, "Mn": {"Vzz_1e21_V_per_m2": -4.47, "asymmetry": 0.16, "isotope": "55Mn", "quadrupole_coupling_size_MHz": 35.7, "highest_NQR_line_MHz": 10.7}, "Sb": {"Vzz_1e21_V_per_m2": -10.5, "asymmetry": 0.04, "Vzz_axis": "towards a neighbouring O", "isotope": "121Sb", "quadrupole_coupling_size_MHz": 138, "highest_NQR_line_MHz": 41.3}, "O1": {"Vzz_1e21_V_per_m2": 9.1, "asymmetry": 0.34, "isotope": "17O", "quadrupole_coupling_size_MHz": 5.63, "highest_NQR_line_MHz": 1.65}, "O2": {"Vzz_1e21_V_per_m2": 8.1, "asymmetry": 0.46, "isotope": "17O", "quadrupole_coupling_size_MHz": 5.02, "highest_NQR_line_MHz": 1.45}, "O3": {"Vzz_1e21_V_per_m2": 9.49, "asymmetry": 0.41, "isotope": "17O", "quadrupole_coupling_size_MHz": 5.88, "highest_NQR_line_MHz": 1.71}, "O4": {"Vzz_1e21_V_per_m2": 8.22, "asymmetry": 0.35, "isotope": "17O", "quadrupole_coupling_size_MHz": 5.09, "highest_NQR_line_MHz": 1.49}, "O5": {"Vzz_1e21_V_per_m2": 10.3, "asymmetry": 0.23, "isotope": "17O", "quadrupole_coupling_size_MHz": 6.38, "highest_NQR_line_MHz": 1.9}, "O6": {"Vzz_1e21_V_per_m2": 9.36, "asymmetry": 0.24, "isotope": "17O", "quadrupole_coupling_size_MHz": 5.79, "highest_NQR_line_MHz": 1.72}}}, "structure": {"cell": {"a": 5.055, "b": 5.168, "c": 5.387, "alpha": 62.7, "beta": 89.8, "gamma": 61.85}, "sites": [["Mg", "1a", 0, 0, 0], ["Mg", "1a", 0.489, 0.0121, 0.4915], ["Mn", "1a", 0.2791, 0.4364, 0.8679], ["Sb", "1a", 0.7853, 0.427, 0.3775], ["O", "1a", 0.0717, 0.2542, 0.1622], ["O", "1a", 0.1757, 0.2538, 0.6681], ["O", "1a", 0.4016, 0.5271, 0.1578], ["O", "1a", 0.5609, 0.5343, 0.6638], ["O", "1a", 0.6958, 0.8909, 0.1874], ["O", "1a", 0.8801, 0.9565, 0.654]], "relaxed_in": "r²SCAN+U (U = 1.7 eV on Mn)", "starting_structure": "a calculated one from the Alexandria database"}, "ground_state": {"method": "r²SCAN+U", "program": "dft", "energy_above_hull_meV_per_atom": 30, "magnetic_order": "antiferromagnetic"}, "notes_on_the_results": {"notes": ["By Löwdin's projections, Sb's p orbital along the axis of Vzz holds 0.61 electrons, and the two across it 0.61 each on average. These counts move charge from anions to cations, so they compare only between sites with like neighbours, and to about 0.03 electron. In our tests an imbalance of under 0.2 electron followed the gradient poorly.", "The remaining notes are on the crystal's structure and ground state.", "Learned potentials relaxed some other structures of this formula and put them higher, and DFT didn't calculate them, so one may still be lower.", "The electrons with a U may settle in several states, and this is the lowest that a search found in this cell."]}, "run_times": {"this_property": ["r²SCAN+U single point with electric field gradients (20 atoms, 196 k-points, spin-polarised): 43 s on 16 vCPUs (AMD EPYC).", "r²SCAN+U single point (20 atoms, 196 k-points, spin-polarised): 76 s on 16 vCPUs (AMD EPYC).", "Together these used 32 vCPU-minutes."]}}